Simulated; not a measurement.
{"property": "adsorption energy beyond DFT", "adsorbate": "NH3", "adsorbate_name": "ammonia", "adsorbate_formula": "H3N", "surface": "bare monoclinic HfO₂(-111)", "series": ["Adsorption of the hydrides of C, N, O and F on bare monoclinic HfO₂(-111), changing the element", "Adsorption of the hydrides of group 15 on bare monoclinic HfO₂(-111), changing the element", "Adsorption of ammonia and the methylamines on bare monoclinic HfO₂(-111), changing the number of methyl groups", "Adsorption of ammonia and the primary amines, RNH2, on bare monoclinic HfO₂(-111), changing the group R", "Adsorption of NHx on bare monoclinic HfO₂(-111), changing the number of H", "Adsorption of NH3 on bare oxides, changing the oxide", "Adsorption of NH3 on bare HfO₂, changing its form and face", "Adsorption of NH3 on monoclinic HfO₂(-111), changing how the surface is ended"], "definition": "The energy of the slab with one adsorbate, less those of the relaxed clean slab and the free adsorbate, so that a negative one means binding. It has no zero-point, thermal or spin–orbit term.", "slab": "The slab was cut from the bulk crystal, with 3 trilayers, of which the lowest is held. Its back is bare and relaxed. Its cell has 72 O and 36 Hf, and one adsorbate on one side, which is 0.76 per nm².", "structures": "A value beyond DFT is from single points on r²SCAN+rVV10's lattice and structures, and not at its own minimum. The structure with the adsorbate is the lowest found in which it stays whole, from poses that learned potentials proposed. Its N is bonded to 1 Hf of the surface. It donates 1 hydrogen bond.", "methods": {"RPA": "Exact exchange and the RPA's correlation on PBEsol's orbitals, with PAW, cutoffs of 570 eV for the orbitals and 200 eV for the response, and the DFT code's own corrections for that cutoff and for the mesh. It takes the whole slab, without spin, in a cell 22 Å high, with the Γ point, and the free adsorbate in a box. rSE adds renormalised single excitations.", "the functionals": "Plane-wave PAW DFT, with a dipole correction and Gaussian smearing of 0.01 eV, extrapolated to none. r²SCAN+rVV10 relaxed the slabs at a cutoff of 570 eV with the Γ point. rev-vdW-DF2, RPBE-D3, HSE06-D3 and ωB97M-V are self-consistent single points on those structures, at 510 eV (570 for ωB97M-V). D3 is the dftd3 library's, with zero damping for RPBE and Becke–Johnson damping for HSE06. The free adsorbate is in a box, at Γ. The DFT code's cutoffs are the middle of a smooth edge, and its single points have its search for lower electronic states. The slab's runs have no spin, and that with the adsorbate was tested for a magnetic state."}, "known_errors": {"beyond DFT": "This sort of face and adsorbate is unchecked against measurements. Against 13 measured energies of small molecules on bare TiO₂, RPA+rSE erred by 0.23 eV (29%) on average, nearly all by binding too strongly, which missed our marks; RPA erred by 0.06 eV (8%) on average, which met our marks; r²SCAN+rVV10 erred by 0.14 eV (18%) in the same cases. rSE can overshoot in bonds to a metal with an empty d shell. In 76 adsorptions on covalent faces, mostly weak ones (with a median of 0.4 eV), correcting a cluster to CCSD(T) moved RPA+rSE by 0.03 eV (6%) on average, and the RPA alone lay 0.09 eV (17%) from the result. In tests of convergence alone, a finer mesh or a higher response cutoff moved the RPA by 0.01 eV (1%) on average.", "the functionals": "Against 25 measured energies of small molecules on bare MgO, TiO₂ and ZnO, r²SCAN+rVV10 passed our check. It missed them by 0.12 eV on average (20% of their mean), always binding too strongly, and changes between like cases by 0.08 eV (23%). The other methods' errors in the energies were 9% in rev-vdW-DF2, 17% in RPBE-D3, 24% in HSE06-D3 and 19% in ωB97M-V. In 76 adsorptions of molecules on silicon and, less often, its oxide and nitride, mostly weak ones, the mean differences from our values corrected to CCSD(T) were 8% (0.05 eV) for r²SCAN+rVV10, 10% for rev-vdW-DF2, 12% for ωB97M-V, 15% for RPBE-D3 and 17% for HSE06-D3. In 70 random cases, two searches that were at least as thorough as this one differed by over 0.05 eV in five (by up to 1.2 eV, or about 50%), and in a sixth only one of them found a minimum with the molecule whole. So a lower structure is missed in a few per cent or more. In 25 cases, 1.3 to 2 times the area moved the energy by 0.02 eV on average (1%), and 0.19 at most. In 27 cases on nine crystalline faces, a slab half as thick again moved it by 0.01 eV on average (1%) and 0.08 at most, but on rutile TiO₂(110) the thickness moved it by up to 0.3 eV (12%)."}, "adsorption_energy_eV": {"RPA+rSE": -1.43, "RPA": -1.33, "r²SCAN+rVV10": -1.43, "rev-vdW-DF2": -1.29, "RPBE-D3": -1.21, "HSE06-D3": -1.39, "ωB97M-V": -1.44}, "agreement": "All the methods agree on the sign.", "parts_of_RPA+rSE_eV": {"without_correlation": -0.81, "RPA_correlation": -0.52, "single_excitations": -0.1}, "structure": {"about": "In Å, from the slab's nearest atom, with z along the outward normal.", "cell_ang": [[11.87, 0.0, 0.0], [-4.945, 11.033, 0.0], [0.0, 0.0, 26.0]], "adsorbate": ["N -1.46 -2.56 1.16", "H -0.90 -1.71 1.07", "H -2.25 -2.34 1.77", "H -0.91 -3.28 1.61"], "nearest_atoms_of_the_slab": ["O 0.00 0.00 0.00", "Hf -2.08 -2.98 -1.06", "O -0.05 -2.41 -1.27", "O -2.71 -0.83 -0.54", "O -0.82 -4.73 -0.92", "O -3.28 -4.56 -0.44", "Hf 1.14 -0.75 -1.46", "Hf -1.48 0.96 -0.93", "Hf 1.07 -4.20 -1.48", "O -4.09 -2.52 -1.91"]}, "run_times": ["the RPA on PBEsol's orbitals, in the DFT code, 2 runs (108 to 112 atoms): 65 to 72 s each on one H200.", "the RPA on PBEsol's orbitals, for the free adsorbate, in the DFT code (4 atoms): 13 s on one H100."]}